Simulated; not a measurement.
{"formula": "GdFe3(BO3)4", "space_group": "R32", "property": "relaxed structure and ground state", "method": {"name": "BLYP", "program": "dft", "in_general": "The crystal is relaxed with density functional theory in a plane-wave PAW code, using BLYP, a GGA functional, with spin. DFT starts from a learned potential's guess (PET-MAD or PET-OMat) where that lies near the starting structure, and from the starting structure too where the guess goes far. A few collinear magnetic orders are tried wherever a moment survives, and the relaxation keeps the starting symmetry unless such an order lowers it. All this is at 0 K, for perfectly ordered crystals, without zero-point energy, spin–orbit coupling, a Hubbard U or long-range dispersion forces."}, "structure": {"cell": {"a": 9.703, "c": 7.8}, "sites": [["Gd", "3a", 0, 0, 0], ["Fe", "9d", 0.5479, 0, 0], ["B", "3b", 0, 0, 0.5], ["B", "9e", 0.4499, 0, 0.5], ["O", "9e", 0.5928, 0, 0.5], ["O", "9e", 0.8569, 0, 0.5], ["O", "18f", 0.0221, 0.2103, 0.1825]], "relaxed_in": "BLYP", "starting_structure": "a measured one from the Crystallography Open Database", "before_relaxation": {"space_group": "R32", "cell": {"a": 9.52, "c": 7.544}, "sites": [["Gd", "3a", 0, 0, 0], ["Fe", "9d", 0.5499, 0, 0], ["B", "3b", 0, 0, 0.5], ["B", "9e", 0.4474, 0, 0.5], ["O", "9e", 0.5913, 0, 0.5], ["O", "9e", 0.8558, 0, 0.5], ["O", "18f", 0.0254, 0.2125, 0.1824]]}}, "values": {"volume_Å3_per_atom": 10.6, "density_g_per_cm3": 4.39, "formation_energy_eV_per_atom": -2.214, "band_gap_eV": 0.93, "least_direct_gap_eV": 0.98, "magnetic_order": "antiferromagnetic", "net_spin_moment_μB_per_formula_unit": 0.0, "largest_atomic_spin_moment_μB": 6.82}, "measured": ["Measured at 297 K: a = 9.520 Å and c = 7.544 Å (Klimin et al., Acta Crystallographica B, 2005; COD 2100206). The relaxed volume is 7.4% larger. In the measured cell, the relaxed fractional coordinates put every atom within 0.03 Å of its measured place."], "notes_on_the_results": {"notes": ["Relaxed GdFe₃(BO₃)₄: space group R32, 20 atoms in the primitive cell, 10.60 Å³ per atom, 4.39 g/cm³", "Neighbours: Gd has 6 O at 2.41 Å [distorted GdO₆ trigonal prism; 6 more O at 3.22 Å]. Fe has 6 O (2 at 2.02, 2 at 2.07 and 2 at 2.09 Å) [FeO₆ octahedron, angles 76 to 102°]. B1 and B2 have 3 O at 1.38 to 1.39 Å. O1 and O2 have 1 B at 1.39 Å and 2 Fe at 2.07 to 2.09 Å. O3 has 1 B at 1.38 Å, 1 Fe at 2.02 Å (B–O–Fe 131°) and 1 Gd at 2.41 Å. The shortest Fe–Fe distance is 3.28 Å and Gd–Fe 3.85 Å.", "Formation energy: −2.214 eV per atom, from hcp Gd (space group P6_3/mmc, antiferromagnetic in BLYP, unlike the real metal), ferromagnetic bcc Fe (space group Im-3m), α-rhombohedral B (space group R-3m) and O₂ molecules.", "Magnetism: antiferromagnetic, with no net moment. Fe spins are opposed in all of the Fe–Fe pairs at 3.28 Å and in all at 4.45 Å. Gd spins are opposed in all of the Gd–Gd pairs at 6.18 Å and in none at 7.64 Å. The spins form alternating (001) layers, 2.6 Å apart. The moments within atomic spheres, whose radii are about 0.4 of each atom's shortest bond and so grow with it, are Gd ±6.82, Fe ±3.78, O3 ±0.08 μB.", "This is the lowest state found from ten collinear starts. On the structure relaxed from parallel spins, rougher runs with fewer k-points give the states these energies in meV per Gd or Fe atom, by the share of pairs that are opposed: this order (all of Fe–Fe at 3.27 Å, all at 4.46 Å and all of Fe–Gd at 3.85 Å), −61; all of Fe–Fe at 3.27 Å, all at 4.46 Å and none of Fe–Gd at 3.85 Å, −58; all of Fe–Fe at 3.27 Å, 1/3 at 4.46 Å and 2/3 of Fe–Gd at 3.85 Å, −56; Fe opposed to Gd (none of Fe–Fe at 3.27 Å, none at 4.46 Å and all of Fe–Gd at 3.85 Å), −4.3; parallel, 0. With each relaxed and with the full k-points, this state lies 63 meV per Gd or Fe atom below parallel spins. The list leaves out further states, from −47 up.", "Band gap (BLYP): 0.93 eV, indirect. The least direct gap is 0.98 eV. That is in the zone of the magnetic cell, which is twice as large as the crystal's primitive cell and folds its bands."]}, "run_times": {"this_calculation": ["BLYP single point, 9 runs (spin-polarised): from 14 s (20 atoms, 4×4×4 k-mesh, light settings) to 45 s (20 atoms, 6×6×6 k-mesh) on 4 vCPUs, summing to 3.4 min.", "BLYP single point, 5 runs (40 atoms, spin-polarised): from 9 s to 17 s (both of those: 32 k-points, light settings) on 16 vCPUs, summing to 58 s.", "BLYP relaxation, 2 runs (spin-polarised): 15 s (40 atoms, 50 k-points, 6 steps) and 19 s (20 atoms, 100 k-points, 7 steps) on 16 vCPUs (AMD EPYC).", "BLYP single point with band energies, 2 runs (40 atoms, 108 k-points, spin-polarised): 28 s (bands at 34 k-points) and 55 s (bands at 61 k-points) on 16 vCPUs (AMD EPYC).", "Together these used 60 vCPU-minutes."]}}